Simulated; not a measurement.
{"formula": "BaBiBS4", "space_group": "C2/m", "property": "refractive index and optical absorption", "method": {"name": "r²SCAN by independent particles, moved to HSE06's gap, without excitons, local fields, phonons or spin–orbit coupling", "program": "dft", "known_error": "In our tests on 54 crystals with direct gaps over 1.2 eV, it missed the refractive index measured below the gap by 3% on average, while Abbe numbers were about a quarter too high, and absorption near the edge was often only half the measured."}, "notes": ["Local fields, which are strong in a molecule or a molecular ion, would lower the index most along its bonds, and can halve the birefringence. If p, d or f levels of Bi form a band edge, spin–orbit coupling mixes them, which can brighten a weak or forbidden transition, though not one that parity forbids, and can shrink the spread between polarisations.", "The onsets share the error of HSE06's gap. In our tests on 56 compounds of Tl, Pb or Bi, HSE06 without spin–orbit coupling missed the measured gap by 0.5 eV on average, and was usually too wide.", "Coordinates of k are in the reciprocal axes of the conventional cell.", "The remaining notes are on the crystal's structure and ground state.", "Without spin–orbit coupling, the gap in r²SCAN of a compound of Pb, Bi or Po can be far wider than the real one, as it is in PbTe and Bi₂Te₃.", "With spin–orbit coupling a gap in r²SCAN is usually too narrow, so it needn't be nearer the real one than the gap without."], "caution": "Some of these results are doubtful; see the notes after them.", "values": {"refractive_index_at_long_wavelengths": 2.46, "electronic_permittivity": 6.07, "refractive_index_at_589_nm": 2.66, "refractive_index_at_589_nm_by_polarisation": {"at 33° from a": 2.38, "at 22° from c": 2.62, "along b": 2.95}, "birefringence_at_long_wavelengths": 0.401, "birefringence_at_589_nm": 0.573, "abbe_number": 8.9, "onset_of_direct_absorption_at_1_per_μm_eV": 3.02, "onset_above_band_gap_eV": 0.24, "onset_of_direct_absorption_at_10_per_μm_eV": 3.24, "direct_absorption_at_589_nm_per_μm": 0, "efficiency_of_an_ideal_solar_cell_0.5_μm_thick_by_direct_absorption_percent": 4.0}, "structure": {"cell": {"a": 15.172, "b": 6.268, "c": 7.675, "beta": 101.29}, "sites": [["Ba", "4i", 0.1806, 0, 0.1902], ["Bi", "4i", 0.4516, 0, 0.2419], ["B", "4i", 0.1041, 0, 0.6558], ["S", "4i", 0.0348, 0, 0.8199], ["S", "4i", 0.3397, 0, 0.9545], ["S", "8j", 0.1395, 0.2478, 0.5707]], "relaxed_in": "r²SCAN", "starting_structure": "a measured one from the Crystallography Open Database"}, "ground_state": {"method": "r²SCAN", "program": "dft", "energy_above_hull_meV_per_atom": 0, "magnetic_order": "none"}, "notes_on_the_results": {"notes": ["Every transition is moved up by 0.47 eV, which makes the least direct gap 2.92 eV, as in HSE06. The band gap in HSE06 is 2.78 eV, and without phonons nothing is absorbed between the two.", "The transition across r²SCAN's least direct gap, at the zone-boundary point k = (1, 0, 0), is forbidden or nearly so: its Kane energy 2|p|²/m is under 0.01 eV. The first transition at that point whose mean Kane energy is 1 eV or more lies 0.65 eV higher.", "Some polarisation reaches 1 per μm at 3.01 eV, and at 3.20 eV all of them do, a spread of 0.19 eV.", "Up to 10 eV, the mean ε₂, smoothed, has peaks of 7.9 at 3.9 eV, 7.6 at 5.4 eV and 6.2 at 7.1 eV.", "Sunlight (AM1.5G) offers 3.3 mA/cm² above the band gap of 2.78 eV, of which a film 500 nm thick on a mirror, with no reflection at its front, absorbs 1.8. With only the radiative loss of a perfect absorber with that gap, a film's efficiency would be 4.0%.", "Spin–orbit coupling, which is left out, narrows the least direct gap by 0.26 eV, and may move the onsets by as much. The Abbe number would be lower, with the edge so near to blue light. A solar cell's efficiency could be far from this one."]}, "run_times": {"this_property": ["HSE06 single point with band energies (14 atoms, 30 k-points, bands at 5 k-points): 2.2 min on 16 vCPUs (AMD EPYC).", "r²SCAN single point with independent-particle optics, 2 runs (14 atoms, 50 k-points): 13 s (1 k-point for the optics, 35 empty bands) and 10 min (75 empty bands) on 4 vCPUs.", "Together these used 77 vCPU-minutes."]}}